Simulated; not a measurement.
{"material": "amorphous SiO₂/largely crystalline HfO₂ with an oxide layer of 75% Po and 25% Lu", "family": "dipole layers between amorphous silica and largely crystalline hafnia", "design": {"dopant": "Lu", "codopant": "Po", "share": 75}, "added_cations_1e14_per_cm2": {"Lu": 1.81, "Po": 5.44}, "method": "Learned potentials made this structure. NEP89 quenched the two films, and PET-MAD relaxed them, and then, with every mass set to 25 u, melted the middle of the stack at 5000 K, held it at 3200 K for 4.5 ps, cooled it to 1400 K in 9 ps and then to 100 K, and relaxed it. r²SCAN at 500 eV (PAW, Γ point, dipole correction) then relaxed it for up to 12 steps, towards 0.12 eV/Å. Atoms tagged 0 stayed where the potentials put them, and those tagged 2 moved as one body. The undoped stacks' and crystalline oxides' values were calculated beforehand in the DFT code, with the same PAW files. A threshold shift is the vacuum step of a blank, which is the same stack with a layer of HfO₂, less this stack's.", "check_against_measurements": "This method missed its check: for six elements, differences between mean shifts were 0.32 V off, where 0.25 was allowed and predicting no change gives 0.44. That supports a large change's direction, and not its size. The other quantities are unchecked. No measured shift was compared for Lu. No measured shift was compared for Po.", "limits": "There is no silicon channel, gate metal or fixed charge, and the layer was put at the interface by hand. The potentials have no explicit long-range electrostatics. PET-MAD's energies favour large dipoles more than r²SCAN's do, so it probably exaggerates differences between layers. The slab's free faces can set its gap. The melt's height is fixed by an assumed volume for each oxide, which the added thickness mostly repeats.", "note": "This is one small glass. Its step scatters from glass to glass by 0.6 to 1.2 V, depending on the layer, so only the mean of many is a prediction. A state's shares are as the DFT code divides it among the atoms, and another division would give other shares.", "zero_of_the_shifts": "The blank only adds HfO₂ to HfO₂, which should shift nothing, yet its vacuum step lies 0.26 ± 0.05 V from that of the stack with no layer, for an unknown cause. So the zero of these shifts is unsure by about that much, and those from the blank were mostly more negative than the measured ones.", "threshold_shift_of_all_cells_V": {"mean": -0.796, "standard_error": 0.071, "cells": 125, "mean_from_the_stack_with_no_layer": -0.527}, "r2SCAN": {"vacuum_step_hafnia_less_silica_eV": -0.221, "slab_gap_eV": 2.779, "highest_filled_state_shares": {"O": 0.95, "Si": 0.0, "Hf": 0.05, "Po": 0.0, "Lu": 0.0}, "lowest_empty_state_shares": {"O": 0.44, "Si": 0.02, "Hf": 0.01, "Po": 0.52, "Lu": 0.01}, "threshold_shift_V": -1.469, "largest_force_left_eV_per_angstrom": 0.084, "dopants": {"Lu": {"effective_coordination_number": 4.77, "oxygen_bond_angstrom": 2.175, "share_of_its_oxygens_on_Si": 0.75, "share_of_its_oxygens_on_Hf": 0.0}, "Po": {"effective_coordination_number": 3.84, "oxygen_bond_angstrom": 2.109, "share_of_its_oxygens_on_Si": 0.37, "share_of_its_oxygens_on_Hf": 0.47}}, "Si_O_Si_bridges": 41, "oxygens_on_one_Si": 14, "O_O_bonds": 0}, "structure_from_the_learned_potentials": {"cell_angstrom": [10.5, 10.5, 29.0], "elements": "O O O O O O O O O Si O O Si Si O Si Si Si O O O O O O O Si O O O O O Si O O O O O O O O O O Si Si Si O Si O O O Si O O O Si Si O O Si Si Si O Si O Si Si O O Si O Si Si O Hf O O O O O O O Hf Hf O O O Hf Hf O Hf O O O Hf Hf O Hf O O O Hf O O O O O O Hf O O O O Hf O O Hf O Hf Hf O O O O Hf O Hf O O O O O Hf O Hf Hf O Hf Hf O Hf O Hf O O O O O O O O O O Po O Lu Po O O O O O Po O Po Po Lu Po", "tags": "10010001001010111010110111011000110111100011001000000010111011111011000022212112122111212112221111111212121121222111112212211211122222122122212211111111111111111111111", "positions_angstrom": [[2.071, 2.665, 10.056], [7.977, 2.748, 6.726], [0.426, 9.484, 7.308], [3.454, 3.748, 15.609], [2.584, 2.646, 5.598], [4.185, 0.449, 6.059], [9.515, 9.741, 5.121], [1.616, 5.84, 9.721], [2.039, 4.202, 7.624], [7.746, 1.691, 7.921], [10.181, 9.801, 12.184], [6.371, 1.012, 7.464], [2.307, 1.221, 9.354], [0.568, 9.525, 5.682], [3.0, 1.073, 15.483], [5.369, 5.325, 9.564], [1.626, 6.005, 11.335], [9.56, 9.828, 8.096], [6.268, 9.982, 10.099], [1.297, 8.131, 5.184], [8.521, 6.225, 9.963], [3.792, 0.622, 9.633], [8.597, 4.931, 5.484], [7.124, 5.724, 13.795], [7.636, 2.141, 9.466], [2.033, 3.017, 11.651], [0.085, 3.268, 6.096], [9.536, 4.532, 13.528], [8.559, 3.006, 11.757], [8.351, 9.051, 7.34], [9.152, 0.88, 7.926], [5.559, 10.349, 6.717], [3.461, 2.471, 12.18], [0.242, 6.503, 11.952], [2.138, 6.81, 7.36], [1.012, 0.433, 9.968], [9.61, 9.254, 9.622], [6.014, 2.091, 11.52], [2.006, 4.575, 11.958], [9.245, 4.48, 8.068], [2.243, 1.184, 7.75], [7.773, 6.522, 7.435], [9.654, 2.976, 12.97], [2.987, 8.447, 11.5], [9.147, 3.828, 6.56], [1.614, 5.299, 5.301], [4.931, 3.198, 11.971], [8.038, 7.598, 5.098], [1.598, 0.23, 5.348], [6.657, 4.666, 8.695], [1.607, 3.85, 6.106], [4.051, 5.562, 8.618], [10.165, 6.702, 6.464], [6.602, 9.758, 5.577], [7.532, 1.902, 11.063], [1.216, 6.734, 6.025], [2.715, 6.447, 15.45], [3.124, 9.393, 12.805], [4.805, 9.842, 9.512], [2.69, 1.112, 6.181], [3.802, 2.269, 16.242], [5.919, 6.731, 10.094], [8.54, 9.753, 12.532], [4.018, 8.669, 10.296], [0.338, 9.67, 10.712], [8.066, 5.465, 8.616], [4.899, 4.316, 10.768], [8.072, 0.509, 11.634], [8.619, 6.443, 6.062], [5.19, 9.317, 7.949], [2.451, 5.576, 8.372], [8.099, 9.102, 5.728], [5.624, 3.91, 22.084], [4.154, 7.41, 23.472], [2.859, 2.163, 23.846], [0.656, 2.504, 12.418], [5.301, 9.16, 23.897], [1.521, 8.618, 10.794], [6.905, 3.93, 18.147], [8.154, 3.911, 21.894], [1.854, 0.383, 18.086], [6.741, 5.66, 22.375], [1.49, 2.163, 22.372], [9.342, 5.559, 19.478], [10.118, 0.599, 16.763], [4.648, 7.628, 18.988], [1.491, 9.162, 22.369], [2.08, 4.799, 16.672], [0.052, 2.16, 23.898], [2.964, 0.489, 19.765], [9.394, 8.374, 18.545], [2.86, 9.164, 23.844], [2.858, 5.666, 23.845], [4.154, 0.41, 23.474], [8.124, 4.045, 19.721], [1.611, 2.124, 20.159], [2.909, 3.839, 19.689], [7.138, 0.494, 18.121], [1.282, 3.93, 18.35], [4.149, 2.072, 20.242], [6.021, 9.116, 18.396], [2.904, 7.412, 21.887], [3.382, 5.508, 18.074], [5.299, 5.659, 23.897], [4.674, 0.022, 18.837], [8.109, 5.663, 23.851], [6.96, 2.151, 20.263], [5.504, 2.24, 18.722], [0.374, 3.912, 22.085], [7.167, 9.218, 20.146], [0.375, 7.412, 22.084], [0.053, 9.162, 23.897], [9.405, 7.411, 23.477], [5.265, 7.785, 13.932], [9.254, 2.479, 19.136], [5.558, 5.691, 18.299], [5.393, 3.783, 13.384], [0.478, 9.31, 17.866], [4.153, 3.909, 23.475], [8.154, 0.411, 21.892], [10.172, 0.19, 19.295], [8.11, 2.163, 23.852], [8.156, 7.41, 21.893], [0.521, 1.998, 18.293], [1.989, 5.616, 20.328], [6.742, 2.162, 22.377], [2.036, 9.151, 20.24], [5.404, 1.912, 16.457], [7.001, 7.248, 18.163], [2.904, 0.412, 21.888], [5.626, 0.412, 22.085], [9.407, 0.41, 23.476], [0.376, 0.411, 22.081], [1.489, 5.663, 22.371], [2.727, 7.309, 19.551], [5.301, 2.16, 23.902], [6.742, 9.161, 22.374], [8.323, 0.58, 19.73], [5.628, 7.41, 22.084], [9.404, 3.911, 23.478], [8.11, 9.164, 23.85], [8.326, 7.226, 19.698], [2.902, 3.912, 21.89], [0.051, 5.662, 23.899], [1.634, 7.715, 18.021], [0.883, 2.774, 16.247], [2.912, 6.874, 11.892], [0.312, 5.706, 15.864], [9.364, 2.012, 14.227], [8.239, 9.873, 14.094], [9.212, 7.07, 14.364], [5.956, 9.409, 16.313], [0.684, 1.084, 15.109], [8.042, 8.342, 11.846], [8.692, 6.296, 12.159], [6.979, 0.505, 15.491], [6.83, 5.711, 20.24], [5.52, 0.241, 14.051], [4.886, 4.161, 19.432], [0.762, 8.983, 15.761], [5.863, 5.593, 16.243], [5.034, 5.651, 14.385], [3.499, 2.504, 17.856], [4.194, 9.304, 14.665], [8.604, 5.388, 15.272], [7.32, 8.204, 9.814], [0.974, 7.294, 14.641]]}, "structure_after_r2SCAN": {"cell_angstrom": [10.5, 10.5, 29.0], "elements": "O O O O O O O O O Si O O Si Si O Si Si Si O O O O O O O Si O O O O O Si O O O O O O O O O O Si Si Si O Si O O O Si O O O Si Si O O Si Si Si O Si O Si Si O O Si O Si Si O Hf O O O O O O O Hf Hf O O O Hf Hf O Hf O O O Hf Hf O Hf O O O Hf O O O O O O Hf O O O O Hf O O Hf O Hf Hf O O O O Hf O Hf O O O O O Hf O Hf Hf O Hf Hf O Hf O Hf O O O O O O O O O O Po O Lu Po O O O O O Po O Po Po Lu Po", "tags": "10010001001010111010110111011000110111100011001000000010111011111011000022212112122111212112221111111212121121222111112212211211122222122122212211111111111111111111111", "positions_angstrom": [[2.158, 2.702, 10.017], [7.977, 2.748, 6.726], [0.426, 9.484, 7.308], [3.672, 3.759, 15.348], [2.584, 2.646, 5.598], [4.185, 0.449, 6.059], [9.515, 9.741, 5.121], [1.618, 5.783, 9.719], [2.039, 4.202, 7.624], [7.746, 1.691, 7.921], [10.337, 9.73, 12.122], [6.371, 1.012, 7.464], [2.375, 1.247, 9.341], [0.568, 9.525, 5.682], [3.234, 1.079, 15.117], [5.364, 5.285, 9.566], [1.733, 5.971, 11.315], [9.56, 9.828, 8.096], [6.377, 10.035, 10.02], [1.297, 8.131, 5.184], [8.555, 6.234, 9.934], [3.867, 0.662, 9.607], [8.597, 4.931, 5.484], [7.258, 5.661, 13.589], [7.677, 2.169, 9.449], [2.132, 3.016, 11.617], [0.085, 3.268, 6.096], [9.624, 4.489, 13.494], [8.61, 2.978, 11.724], [8.351, 9.051, 7.34], [9.152, 0.88, 7.926], [5.559, 10.349, 6.717], [3.529, 2.401, 12.149], [0.36, 6.473, 11.939], [2.138, 6.81, 7.36], [1.108, 0.451, 9.99], [9.682, 9.248, 9.603], [6.08, 1.979, 11.46], [2.166, 4.568, 11.97], [9.245, 4.48, 8.068], [2.243, 1.184, 7.75], [7.773, 6.522, 7.435], [9.731, 2.956, 12.916], [3.064, 8.444, 11.425], [9.147, 3.828, 6.56], [1.614, 5.299, 5.301], [5.014, 3.093, 11.92], [8.038, 7.598, 5.098], [1.598, 0.23, 5.348], [6.657, 4.666, 8.695], [1.607, 3.85, 6.106], [4.051, 5.562, 8.618], [10.165, 6.702, 6.464], [6.602, 9.758, 5.577], [7.612, 1.854, 11.032], [1.216, 6.734, 6.025], [2.955, 6.396, 15.133], [3.124, 9.385, 12.734], [4.888, 9.898, 9.498], [2.69, 1.112, 6.181], [4.026, 2.253, 15.914], [5.919, 6.666, 10.156], [8.7, 9.704, 12.448], [4.16, 8.708, 10.301], [0.452, 9.632, 10.636], [8.066, 5.465, 8.616], [4.918, 4.216, 10.718], [8.225, 0.476, 11.576], [8.619, 6.443, 6.062], [5.19, 9.317, 7.949], [2.451, 5.576, 8.372], [8.099, 9.102, 5.728], [5.998, 3.771, 21.655], [4.528, 7.272, 23.042], [3.232, 2.025, 23.417], [0.735, 2.525, 12.331], [5.675, 9.021, 23.468], [1.633, 8.57, 10.635], [7.272, 3.854, 17.698], [8.527, 3.773, 21.465], [2.227, 0.28, 17.668], [7.114, 5.521, 21.946], [1.864, 2.024, 21.942], [9.673, 5.454, 18.994], [10.431, 0.497, 16.495], [4.993, 7.519, 18.567], [1.865, 9.023, 21.94], [2.27, 4.792, 16.413], [0.426, 2.021, 23.469], [3.337, 0.375, 19.353], [9.649, 8.483, 18.288], [3.233, 9.026, 23.415], [3.231, 5.527, 23.416], [4.528, 0.271, 23.045], [8.484, 3.921, 19.285], [2.0, 2.011, 19.76], [3.265, 3.714, 19.317], [7.518, 0.343, 17.652], [1.569, 3.864, 18.05], [4.532, 1.94, 19.859], [6.359, 8.976, 18.006], [3.278, 7.273, 21.458], [3.708, 5.424, 17.755], [5.673, 5.52, 23.468], [5.032, -0.086, 18.405], [8.482, 5.524, 23.422], [7.332, 1.993, 19.811], [5.846, 2.132, 18.337], [0.748, 3.774, 21.656], [7.461, 9.093, 19.742], [0.749, 7.274, 21.655], [0.426, 9.023, 23.468], [9.779, 7.273, 23.048], [5.347, 7.75, 13.638], [9.559, 2.356, 18.654], [5.882, 5.596, 17.964], [5.54, 3.7, 13.291], [0.886, 9.204, 17.662], [4.527, 3.77, 23.046], [8.528, 0.273, 21.463], [10.616, 0.177, 19.031], [8.484, 2.025, 23.423], [8.529, 7.272, 21.464], [0.872, 1.914, 17.946], [2.321, 5.482, 19.929], [7.115, 2.023, 21.948], [2.33, 9.02, 19.728], [5.636, 1.897, 16.115], [7.39, 7.12, 17.711], [3.278, 0.273, 21.459], [6.0, 0.273, 21.656], [9.78, 0.271, 23.046], [0.749, 0.273, 21.652], [1.863, 5.524, 21.942], [3.064, 7.14, 19.146], [5.674, 2.022, 23.472], [7.116, 9.022, 21.945], [8.708, 0.404, 19.294], [6.002, 7.272, 21.655], [9.778, 3.772, 23.049], [8.484, 9.025, 23.421], [8.679, 7.108, 19.293], [3.275, 3.773, 21.461], [0.425, 5.523, 23.47], [1.829, 7.427, 17.684], [1.126, 2.732, 15.903], [3.014, 6.869, 11.813], [0.487, 5.676, 15.69], [9.508, 1.907, 14.11], [8.476, 9.791, 14.018], [9.317, 7.098, 14.282], [6.253, 9.308, 15.957], [0.915, 1.022, 14.836], [8.148, 8.32, 11.776], [8.793, 6.262, 12.109], [7.214, 0.475, 15.247], [7.179, 5.6, 19.806], [5.754, 0.172, 13.767], [5.254, 4.022, 19.028], [1.12, 8.912, 15.551], [6.047, 5.583, 15.911], [5.1, 5.63, 14.132], [3.736, 2.406, 17.534], [4.42, 9.314, 14.447], [8.609, 5.454, 15.151], [7.3, 8.162, 9.818], [1.125, 7.214, 14.471]]}, "run_times": ["melt and quench of 2 cells with the learned potential PET-MAD, 64 runs (167 atoms): 2,198 to 5,566 s each on 4 vCPUs (AMD EPYC, Intel Xeon).", "r²SCAN relaxation, 126 runs (167 atoms): 464 to 2,508 s each on 16 vCPUs (AMD EPYC, Intel Xeon).", "HSE06 single point, 4 runs (167 atoms): 649 to 1,400 s each on 16 vCPUs (AMD EPYC, Intel Xeon)."]}